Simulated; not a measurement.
{"series": "The ions of CrL (L neutral), in the gas", "what_changes": "the ligand L", "about": "These values are gathered from the members' own records, and the series may have further members that aren't given here. A pair of members is compared in the methods that have both. The methods disagree on it if two put it in opposite orders, each by more than any stated margin, and it's otherwise too close to tell if one is within that margin. Signs are counted likewise. A percentage is null where the mean size is within the margin. Agreement between methods doesn't show that they're right.", "quantities": [{"quantity": "the vertical ionisation energy, in eV", "methods_and_checks": ["Single points in PySCF, in a triple-zeta basis with diffuse functions (quadruple zeta for CCSD(T)), on ωB97X-D3(BJ) structures, with a shared spin–orbit shift and, unless the value is vertical, zero-point energy. A member may never have been made. The check that follows covers only the members that are marked as within it. On 24 measured vertical ionisation energies of transition metals' compounds (d⁰ and d¹⁰ halides and oxides, metallocenes and two carbonyls), ωB97M-V is off by a mean of 0.22 eV (2.3%), which passes the limit of 5% that was set beforehand, as do its trends."], "members": [{"member": "Cr(C6H6) (L = C6H6, benzene)", "ωB97M-V": 5.23, "PBE0-D3(BJ)": 5.51, "r²SCAN-D4": 5.83, "B2GP-PLYP-D3(BJ)": 5.3, "CCSD(T)": 5.41}, {"member": "Cr(PF3) (L = PF3, trifluorophosphine)", "ωB97M-V": 6.07, "PBE0-D3(BJ)": 6.31, "r²SCAN-D4": 6.55, "B2GP-PLYP-D3(BJ)": 6.07, "CCSD(T)": 6.11}], "agreement": {"margin": 0.05, "all methods": {"on_each_member's_sign": {"agree": 2, "disagree": 0}, "on_each_pair's_order": {"agree": 1, "disagree": 0}}, "PBE0-D3(BJ) against ωB97M-V": {"on_each_member's_sign": {"agree": 2, "disagree": 0}, "on_each_pair's_order": {"agree": 1, "disagree": 0}, "mean_difference": 0.26, "mean_absolute_difference_as_percent_of_the_mean_size": 4.6, "mean_absolute_difference_in_changes_between_members_as_percent_of_their_mean_size": 4.8}, "r²SCAN-D4 against ωB97M-V": {"on_each_member's_sign": {"agree": 2, "disagree": 0}, "on_each_pair's_order": {"agree": 1, "disagree": 0}, "mean_difference": 0.54, "mean_absolute_difference_as_percent_of_the_mean_size": 9.6, "mean_absolute_difference_in_changes_between_members_as_percent_of_their_mean_size": 14.3}, "B2GP-PLYP-D3(BJ) against ωB97M-V": {"on_each_member's_sign": {"agree": 2, "disagree": 0}, "on_each_pair's_order": {"agree": 1, "disagree": 0}, "mean_difference": 0.035, "mean_absolute_difference_as_percent_of_the_mean_size": 0.6, "mean_absolute_difference_in_changes_between_members_as_percent_of_their_mean_size": 8.3}, "CCSD(T) against ωB97M-V": {"on_each_member's_sign": {"agree": 2, "disagree": 0}, "on_each_pair's_order": {"agree": 1, "disagree": 0}, "mean_difference": 0.11, "mean_absolute_difference_as_percent_of_the_mean_size": 1.9, "mean_absolute_difference_in_changes_between_members_as_percent_of_their_mean_size": 16.7}}}, {"quantity": "the adiabatic ionisation energy, in eV", "methods_and_checks": ["Single points in PySCF, in a triple-zeta basis with diffuse functions (quadruple zeta for CCSD(T)), on ωB97X-D3(BJ) structures, with a shared spin–orbit shift and, unless the value is vertical, zero-point energy. A member may never have been made. Each ion has the lowest form that any start reached. Other isomers weren't searched for, and may lie lower. The check that follows covers only the members that are marked as within it. On 23 measured adiabatic ionisation energies of transition metals' compounds (small oxides, carbonyls, Cp compounds and three monofluorides), ωB97M-V is off by a mean of 0.22 eV (2.9%), which passes the limit of 5% that was set beforehand, as do its trends."], "members": [{"member": "Cr(C6H6) (L = C6H6, benzene)", "ωB97M-V": 5.02, "PBE0-D3(BJ)": 5.36, "r²SCAN-D4": 5.57, "B2GP-PLYP-D3(BJ)": 5.19, "CCSD(T)": 5.18}, {"member": "Cr(PF3) (L = PF3, trifluorophosphine)", "ωB97M-V": 5.93, "PBE0-D3(BJ)": 6.15, "r²SCAN-D4": 6.36, "B2GP-PLYP-D3(BJ)": 5.94, "CCSD(T)": 5.95}], "agreement": {"margin": 0.05, "all methods": {"on_each_member's_sign": {"agree": 2, "disagree": 0}, "on_each_pair's_order": {"agree": 1, "disagree": 0}}, "PBE0-D3(BJ) against ωB97M-V": {"on_each_member's_sign": {"agree": 2, "disagree": 0}, "on_each_pair's_order": {"agree": 1, "disagree": 0}, "mean_difference": 0.28, "mean_absolute_difference_as_percent_of_the_mean_size": 5.1, "mean_absolute_difference_in_changes_between_members_as_percent_of_their_mean_size": 13.2}, "r²SCAN-D4 against ωB97M-V": {"on_each_member's_sign": {"agree": 2, "disagree": 0}, "on_each_pair's_order": {"agree": 1, "disagree": 0}, "mean_difference": 0.49, "mean_absolute_difference_as_percent_of_the_mean_size": 8.9, "mean_absolute_difference_in_changes_between_members_as_percent_of_their_mean_size": 13.2}, "B2GP-PLYP-D3(BJ) against ωB97M-V": {"on_each_member's_sign": {"agree": 2, "disagree": 0}, "on_each_pair's_order": {"agree": 1, "disagree": 0}, "mean_difference": 0.09, "mean_absolute_difference_as_percent_of_the_mean_size": 1.6, "mean_absolute_difference_in_changes_between_members_as_percent_of_their_mean_size": 17.6}, "CCSD(T) against ωB97M-V": {"on_each_member's_sign": {"agree": 2, "disagree": 0}, "on_each_pair's_order": {"agree": 1, "disagree": 0}, "mean_difference": 0.09, "mean_absolute_difference_as_percent_of_the_mean_size": 1.6, "mean_absolute_difference_in_changes_between_members_as_percent_of_their_mean_size": 15.4}}}, {"quantity": "the adiabatic electron affinity, in eV", "methods_and_checks": ["Single points in PySCF, in a triple-zeta basis with diffuse functions (quadruple zeta for CCSD(T)), on ωB97X-D3(BJ) structures, with a shared spin–orbit shift and, unless the value is vertical, zero-point energy. A member may never have been made. Each ion has the lowest form that any start reached. Other isomers weren't searched for, and may lie lower. The check that follows covers only the members that are marked as within it. On 36 measured adiabatic electron affinities of transition metals' compounds (mostly oxides and carbonyls, with only two halides), ωB97M-V is off by a mean of 0.20 eV (9.8%), which passes the limit of 12% that was set beforehand, as do its trends."], "members": [{"member": "Cr(C6H6) (L = C6H6, benzene)", "note": "Cr(C6H6)⁻ has 6 stretched or broken Cr–C bonds (4.41, 4.43, 5.73, 5.76, 6.81, 6.83 Å). Without the long bonds, its pieces are Cr (Hirshfeld charge -0.88) and C6H6 (Hirshfeld charge -0.12). So this value isn't comparable with an intact ion's.", "ωB97M-V": 0.63, "PBE0-D3(BJ)": 0.26, "r²SCAN-D4": 0.18, "B2GP-PLYP-D3(BJ)": 0.33, "CCSD(T)": 0.47}, {"member": "Cr(PF3) (L = PF3, trifluorophosphine)", "ωB97M-V": 0.82, "PBE0-D3(BJ)": 0.64, "r²SCAN-D4": 0.64, "B2GP-PLYP-D3(BJ)": 0.64, "CCSD(T)": 0.8}], "agreement": {"margin": 0.05, "all methods": {"on_each_member's_sign": {"agree": 2, "disagree": 0}, "on_each_pair's_order": {"agree": 1, "disagree": 0}}, "PBE0-D3(BJ) against ωB97M-V": {"on_each_member's_sign": {"agree": 2, "disagree": 0}, "on_each_pair's_order": {"agree": 1, "disagree": 0}, "mean_difference": -0.275, "mean_absolute_difference_as_percent_of_the_mean_size": 37.9, "mean_absolute_difference_in_changes_between_members_as_percent_of_their_mean_size": 100.0}, "r²SCAN-D4 against ωB97M-V": {"on_each_member's_sign": {"agree": 2, "disagree": 0}, "on_each_pair's_order": {"agree": 1, "disagree": 0}, "mean_difference": -0.315, "mean_absolute_difference_as_percent_of_the_mean_size": 43.4, "mean_absolute_difference_in_changes_between_members_as_percent_of_their_mean_size": 142.1}, "B2GP-PLYP-D3(BJ) against ωB97M-V": {"on_each_member's_sign": {"agree": 2, "disagree": 0}, "on_each_pair's_order": {"agree": 1, "disagree": 0}, "mean_difference": -0.24, "mean_absolute_difference_as_percent_of_the_mean_size": 33.1, "mean_absolute_difference_in_changes_between_members_as_percent_of_their_mean_size": 63.2}, "CCSD(T) against ωB97M-V": {"on_each_member's_sign": {"agree": 2, "disagree": 0}, "on_each_pair's_order": {"agree": 1, "disagree": 0}, "mean_difference": -0.09, "mean_absolute_difference_as_percent_of_the_mean_size": 12.4, "mean_absolute_difference_in_changes_between_members_as_percent_of_their_mean_size": 73.7}}}, {"quantity": "the peak of the total cross section for ionisation by electrons, in Å²", "methods_and_checks": ["The binary-encounter-Bethe (BEB) model, on PySCF's Hartree–Fock orbitals with its threshold moved to DFT's ionisation energy, or on G₀W₀'s levels from ωB97X-D3(BJ). Both have core potentials beyond Ne. On 1 measured peak cross section of a transition metal's compound, BEB on Hartree–Fock's levels is off by 0.30 Å² (2.0%), but that is too few to judge."], "members": [{"member": "Cr(C6H6) (L = C6H6, benzene)", "BEB on Hartree–Fock's levels": 16.8, "BEB on G₀W₀'s levels": 20.3}, {"member": "Cr(PF3) (L = PF3, trifluorophosphine)", "BEB on Hartree–Fock's levels": 9.23, "BEB on G₀W₀'s levels": 11.3}], "agreement": {"BEB on G₀W₀'s levels against BEB on Hartree–Fock's levels": {"on_each_member's_sign": {"agree": 2, "disagree": 0}, "on_each_pair's_order": {"agree": 1, "disagree": 0}, "mean_difference": 2.79, "mean_absolute_difference_as_percent_of_the_mean_size": 21.4, "mean_absolute_difference_in_changes_between_members_as_percent_of_their_mean_size": 18.9}}}, {"quantity": "the mean static electronic polarisability, in Å³", "methods_and_checks": ["ωB97M-V without its VV10 term, in PySCF, with all electrons in x2c-TZVPPall and diffuse functions. The polarisability is the electronic part alone, from the dipole in small static fields. The check that follows covers only the members that are marked as within it. On 16 measured polarisabilities (of hydrides, halides, three metallocenes and OsO4), ωB97M-V is off by a mean of 0.31 Å³ (3.6%), which passes the limit of 6% that was set beforehand, as do its trends."], "members": [{"member": "Cr(C6H6) (L = C6H6, benzene)", "ωB97M-V": 21.4}, {"member": "Cr(PF3) (L = PF3, trifluorophosphine)", "ωB97M-V": 16.6}]}]}